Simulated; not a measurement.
{"series": "on β-Si₃N₄(0001) with 6.0 NH₂ and 6.0 NH per nm²: first MCl₅ binds at N–H and loses Cl as HCl; and in this step N₂H₄ replaces the grafted group's Cl with NHNH₂, releasing HCl", "what_changes": "the central atom M", "about": "These values are gathered from the members' own records, and the series may have further members that aren't given here. A pair of members is compared in the methods that have both. The methods disagree on it if two put it in opposite orders, each by more than any stated margin, and it's otherwise too close to tell if one is within that margin. Signs are counted likewise. A percentage is null where the mean size is within the margin. Agreement between methods doesn't show that they're right.", "quantities": [{"quantity": "the barrier from the lowest earlier minimum on the surface to the saddle, in eV", "methods_and_checks": ["Plane-wave PAW DFT on slabs in the DFT code, with no zero-point terms. A learned potential proposed the structures, r²SCAN+rVV10 converged them, and any other method is a single point on those. This sort of step missed our check against measurements. Against 4 measured apparent activation energies, of silanes with silica's OH and of water with Al–CH₃, with zero-point terms added, r²SCAN+rVV10 was off by 0.27 eV on average (31% of their mean size), and too low in 2. On the same structures the error was 0.26 eV (30%) in HSE06-D3(BJ), 0.28 eV (33%) in rev-vdW-DF2, 0.48 eV (56%) in RPBE. Of 5 differences over 0.3 eV between those cases, r²SCAN+rVV10 had the right sign in 3, and was off by 0.45 eV (55%) on average. One reference was measured in supercritical CO₂, and one is our slope through two measured rates. No barrier of a metal precursor, or on a nitride, was checked. As a rough test of energies, one molecule's ligand exchanges in r²SCAN+rVV10 released this share of a whole cycle's measured heat, which includes the film's condensation: 72% for Al₂O₃. RPBE has no dispersion term, so can put a state that dispersion binds, as it does a large adsorbed molecule, far too high. The methods' agreement is therefore also counted without it."], "members": [{"member": "Mo", "note": "Its own record lists a doubt. Its saddle is very loose, or another motion's.", "r²SCAN+rVV10": 1.2, "HSE06-D3(BJ)": 1.19, "rev-vdW-DF2": 1.1, "RPBE": 1.01, "ωB97M-V": 1.21}, {"member": "W", "note": "Its own record lists a doubt.", "r²SCAN+rVV10": 1.23, "HSE06-D3(BJ)": 1.22, "rev-vdW-DF2": 1.14, "RPBE": 1.21, "ωB97M-V": 1.26}], "agreement": {"margin": 0.03, "all methods but RPBE": {"on_each_member's_sign": {"agree": 2, "disagree": 0}, "on_each_pair's_order": {"agree": 0, "disagree": 0, "too_close_to_tell": 1}}, "all methods": {"on_each_member's_sign": {"agree": 2, "disagree": 0}, "on_each_pair's_order": {"agree": 0, "disagree": 0, "too_close_to_tell": 1}}, "HSE06-D3(BJ) against r²SCAN+rVV10": {"on_each_member's_sign": {"agree": 2, "disagree": 0}, "on_each_pair's_order": {"agree": 0, "disagree": 0, "too_close_to_tell": 1}, "mean_difference": -0.01, "mean_absolute_difference_as_percent_of_the_mean_size": 0.8, "mean_absolute_difference_in_changes_between_members_as_percent_of_their_mean_size": 0.0}, "rev-vdW-DF2 against r²SCAN+rVV10": {"on_each_member's_sign": {"agree": 2, "disagree": 0}, "on_each_pair's_order": {"agree": 0, "disagree": 0, "too_close_to_tell": 1}, "mean_difference": -0.095, "mean_absolute_difference_as_percent_of_the_mean_size": 7.8, "mean_absolute_difference_in_changes_between_members_as_percent_of_their_mean_size": 33.3}, "ωB97M-V against r²SCAN+rVV10": {"on_each_member's_sign": {"agree": 2, "disagree": 0}, "on_each_pair's_order": {"agree": 0, "disagree": 0, "too_close_to_tell": 1}, "mean_difference": 0.02, "mean_absolute_difference_as_percent_of_the_mean_size": 1.6, "mean_absolute_difference_in_changes_between_members_as_percent_of_their_mean_size": 66.7}, "RPBE against r²SCAN+rVV10": {"on_each_member's_sign": {"agree": 2, "disagree": 0}, "on_each_pair's_order": {"agree": 0, "disagree": 0, "too_close_to_tell": 1}, "mean_difference": -0.105, "mean_absolute_difference_as_percent_of_the_mean_size": 8.6, "mean_absolute_difference_in_changes_between_members_as_percent_of_their_mean_size": 566.7}}}, {"quantity": "the largest rise on the whole way from the reactants to the products, any desorption included, in eV", "methods_and_checks": ["Plane-wave PAW DFT on slabs in the DFT code, with no zero-point terms. A learned potential proposed the structures, r²SCAN+rVV10 converged them, and any other method is a single point on those. This sort of step missed our check against measurements. Against 4 measured apparent activation energies, of silanes with silica's OH and of water with Al–CH₃, with zero-point terms added, r²SCAN+rVV10 was off by 0.27 eV on average (31% of their mean size), and too low in 2. On the same structures the error was 0.26 eV (30%) in HSE06-D3(BJ), 0.28 eV (33%) in rev-vdW-DF2, 0.48 eV (56%) in RPBE. Of 5 differences over 0.3 eV between those cases, r²SCAN+rVV10 had the right sign in 3, and was off by 0.45 eV (55%) on average. One reference was measured in supercritical CO₂, and one is our slope through two measured rates. No barrier of a metal precursor, or on a nitride, was checked. As a rough test of energies, one molecule's ligand exchanges in r²SCAN+rVV10 released this share of a whole cycle's measured heat, which includes the film's condensation: 72% for Al₂O₃. RPBE has no dispersion term, so can put a state that dispersion binds, as it does a large adsorbed molecule, far too high. The methods' agreement is therefore also counted without it."], "members": [{"member": "Mo", "note": "Its own record lists a doubt.", "r²SCAN+rVV10": 1.59, "HSE06-D3(BJ)": 1.58, "rev-vdW-DF2": 1.44, "RPBE": 1.05, "ωB97M-V": 1.58}, {"member": "W", "note": "Its own record lists a doubt.", "r²SCAN+rVV10": 1.67, "HSE06-D3(BJ)": 1.66, "rev-vdW-DF2": 1.54, "RPBE": 1.21, "ωB97M-V": 1.65}], "agreement": {"margin": 0.03, "all methods but RPBE": {"on_each_member's_sign": {"agree": 2, "disagree": 0}, "on_each_pair's_order": {"agree": 1, "disagree": 0}}, "all methods": {"on_each_member's_sign": {"agree": 2, "disagree": 0}, "on_each_pair's_order": {"agree": 1, "disagree": 0}}, "HSE06-D3(BJ) against r²SCAN+rVV10": {"on_each_member's_sign": {"agree": 2, "disagree": 0}, "on_each_pair's_order": {"agree": 1, "disagree": 0}, "mean_difference": -0.01, "mean_absolute_difference_as_percent_of_the_mean_size": 0.6, "mean_absolute_difference_in_changes_between_members_as_percent_of_their_mean_size": 0.0}, "rev-vdW-DF2 against r²SCAN+rVV10": {"on_each_member's_sign": {"agree": 2, "disagree": 0}, "on_each_pair's_order": {"agree": 1, "disagree": 0}, "mean_difference": -0.14, "mean_absolute_difference_as_percent_of_the_mean_size": 8.6, "mean_absolute_difference_in_changes_between_members_as_percent_of_their_mean_size": 25.0}, "ωB97M-V against r²SCAN+rVV10": {"on_each_member's_sign": {"agree": 2, "disagree": 0}, "on_each_pair's_order": {"agree": 1, "disagree": 0}, "mean_difference": -0.015, "mean_absolute_difference_as_percent_of_the_mean_size": 0.9, "mean_absolute_difference_in_changes_between_members_as_percent_of_their_mean_size": 12.5}, "RPBE against r²SCAN+rVV10": {"on_each_member's_sign": {"agree": 2, "disagree": 0}, "on_each_pair's_order": {"agree": 1, "disagree": 0}, "mean_difference": -0.5, "mean_absolute_difference_as_percent_of_the_mean_size": 30.7, "mean_absolute_difference_in_changes_between_members_as_percent_of_their_mean_size": 100.0}}}, {"quantity": "the saddle's energy from the gas, in eV", "methods_and_checks": ["Plane-wave PAW DFT on slabs in the DFT code, with no zero-point terms. A learned potential proposed the structures, r²SCAN+rVV10 converged them, and any other method is a single point on those. This sort of step missed our check against measurements. Against 4 measured apparent activation energies, of silanes with silica's OH and of water with Al–CH₃, with zero-point terms added, r²SCAN+rVV10 was off by 0.27 eV on average (31% of their mean size), and too low in 2. On the same structures the error was 0.26 eV (30%) in HSE06-D3(BJ), 0.28 eV (33%) in rev-vdW-DF2, 0.48 eV (56%) in RPBE. Of 5 differences over 0.3 eV between those cases, r²SCAN+rVV10 had the right sign in 3, and was off by 0.45 eV (55%) on average. One reference was measured in supercritical CO₂, and one is our slope through two measured rates. No barrier of a metal precursor, or on a nitride, was checked. As a rough test of energies, one molecule's ligand exchanges in r²SCAN+rVV10 released this share of a whole cycle's measured heat, which includes the film's condensation: 72% for Al₂O₃. RPBE has no dispersion term, so can put a state that dispersion binds, as it does a large adsorbed molecule, far too high. The methods' agreement is therefore also counted without it."], "members": [{"member": "Mo", "note": "Its own record lists a doubt. Its saddle is very loose, or another motion's.", "r²SCAN+rVV10": 0.16, "HSE06-D3(BJ)": 0.27, "rev-vdW-DF2": 0.18, "RPBE": 0.65, "ωB97M-V": 0.22}, {"member": "W", "note": "Its own record lists a doubt.", "r²SCAN+rVV10": 0.12, "HSE06-D3(BJ)": 0.22, "rev-vdW-DF2": 0.16, "RPBE": 0.78, "ωB97M-V": 0.17}], "agreement": {"margin": 0.03, "all methods but RPBE": {"on_each_member's_sign": {"agree": 2, "disagree": 0}, "on_each_pair's_order": {"agree": 0, "disagree": 0, "too_close_to_tell": 1}}, "all methods": {"on_each_member's_sign": {"agree": 2, "disagree": 0}, "on_each_pair's_order": {"agree": 0, "disagree": 1}}, "HSE06-D3(BJ) against r²SCAN+rVV10": {"on_each_member's_sign": {"agree": 2, "disagree": 0}, "on_each_pair's_order": {"agree": 1, "disagree": 0}, "mean_difference": 0.105, "mean_absolute_difference_as_percent_of_the_mean_size": 75.0, "mean_absolute_difference_in_changes_between_members_as_percent_of_their_mean_size": 25.0}, "rev-vdW-DF2 against r²SCAN+rVV10": {"on_each_member's_sign": {"agree": 2, "disagree": 0}, "on_each_pair's_order": {"agree": 0, "disagree": 0, "too_close_to_tell": 1}, "mean_difference": 0.03, "mean_absolute_difference_as_percent_of_the_mean_size": 21.4, "mean_absolute_difference_in_changes_between_members_as_percent_of_their_mean_size": 50.0}, "ωB97M-V against r²SCAN+rVV10": {"on_each_member's_sign": {"agree": 2, "disagree": 0}, "on_each_pair's_order": {"agree": 1, "disagree": 0}, "mean_difference": 0.055, "mean_absolute_difference_as_percent_of_the_mean_size": 39.3, "mean_absolute_difference_in_changes_between_members_as_percent_of_their_mean_size": 25.0}, "RPBE against r²SCAN+rVV10": {"on_each_member's_sign": {"agree": 2, "disagree": 0}, "on_each_pair's_order": {"agree": 0, "disagree": 1}, "mean_difference": 0.575, "mean_absolute_difference_as_percent_of_the_mean_size": 410.7, "mean_absolute_difference_in_changes_between_members_as_percent_of_their_mean_size": 425.0}}}, {"quantity": "the adsorption energy, in eV", "methods_and_checks": ["Plane-wave PAW DFT on slabs in the DFT code, with no zero-point terms. A learned potential proposed the structures, r²SCAN+rVV10 converged them, and any other method is a single point on those. This sort of step missed our check against measurements. Against 4 measured apparent activation energies, of silanes with silica's OH and of water with Al–CH₃, with zero-point terms added, r²SCAN+rVV10 was off by 0.27 eV on average (31% of their mean size), and too low in 2. On the same structures the error was 0.26 eV (30%) in HSE06-D3(BJ), 0.28 eV (33%) in rev-vdW-DF2, 0.48 eV (56%) in RPBE. Of 5 differences over 0.3 eV between those cases, r²SCAN+rVV10 had the right sign in 3, and was off by 0.45 eV (55%) on average. One reference was measured in supercritical CO₂, and one is our slope through two measured rates. No barrier of a metal precursor, or on a nitride, was checked. As a rough test of energies, one molecule's ligand exchanges in r²SCAN+rVV10 released this share of a whole cycle's measured heat, which includes the film's condensation: 72% for Al₂O₃. RPBE has no dispersion term, so can put a state that dispersion binds, as it does a large adsorbed molecule, far too high. The methods' agreement is therefore also counted without it."], "members": [{"member": "Mo", "note": "Its own record lists a doubt.", "r²SCAN+rVV10": -1.04, "HSE06-D3(BJ)": -0.93, "rev-vdW-DF2": -0.93, "RPBE": -0.37, "ωB97M-V": -0.99}, {"member": "W", "note": "Its own record lists a doubt.", "r²SCAN+rVV10": -1.11, "HSE06-D3(BJ)": -1.01, "rev-vdW-DF2": -0.98, "RPBE": -0.43, "ωB97M-V": -1.09}], "agreement": {"margin": 0.03, "all methods but RPBE": {"on_each_member's_sign": {"agree": 2, "disagree": 0}, "on_each_pair's_order": {"agree": 1, "disagree": 0}}, "all methods": {"on_each_member's_sign": {"agree": 2, "disagree": 0}, "on_each_pair's_order": {"agree": 1, "disagree": 0}}, "HSE06-D3(BJ) against r²SCAN+rVV10": {"on_each_member's_sign": {"agree": 2, "disagree": 0}, "on_each_pair's_order": {"agree": 1, "disagree": 0}, "mean_difference": 0.105, "mean_absolute_difference_as_percent_of_the_mean_size": 9.8, "mean_absolute_difference_in_changes_between_members_as_percent_of_their_mean_size": 14.3}, "rev-vdW-DF2 against r²SCAN+rVV10": {"on_each_member's_sign": {"agree": 2, "disagree": 0}, "on_each_pair's_order": {"agree": 1, "disagree": 0}, "mean_difference": 0.12, "mean_absolute_difference_as_percent_of_the_mean_size": 11.2, "mean_absolute_difference_in_changes_between_members_as_percent_of_their_mean_size": 28.6}, "ωB97M-V against r²SCAN+rVV10": {"on_each_member's_sign": {"agree": 2, "disagree": 0}, "on_each_pair's_order": {"agree": 1, "disagree": 0}, "mean_difference": 0.035, "mean_absolute_difference_as_percent_of_the_mean_size": 3.3, "mean_absolute_difference_in_changes_between_members_as_percent_of_their_mean_size": 42.9}, "RPBE against r²SCAN+rVV10": {"on_each_member's_sign": {"agree": 2, "disagree": 0}, "on_each_pair's_order": {"agree": 1, "disagree": 0}, "mean_difference": 0.675, "mean_absolute_difference_as_percent_of_the_mean_size": 62.8, "mean_absolute_difference_in_changes_between_members_as_percent_of_their_mean_size": 14.3}}}, {"quantity": "the reaction energy, in eV", "methods_and_checks": ["Plane-wave PAW DFT on slabs in the DFT code, with no zero-point terms. A learned potential proposed the structures, r²SCAN+rVV10 converged them, and any other method is a single point on those. This sort of step missed our check against measurements. Against 4 measured apparent activation energies, of silanes with silica's OH and of water with Al–CH₃, with zero-point terms added, r²SCAN+rVV10 was off by 0.27 eV on average (31% of their mean size), and too low in 2. On the same structures the error was 0.26 eV (30%) in HSE06-D3(BJ), 0.28 eV (33%) in rev-vdW-DF2, 0.48 eV (56%) in RPBE. Of 5 differences over 0.3 eV between those cases, r²SCAN+rVV10 had the right sign in 3, and was off by 0.45 eV (55%) on average. One reference was measured in supercritical CO₂, and one is our slope through two measured rates. No barrier of a metal precursor, or on a nitride, was checked. As a rough test of energies, one molecule's ligand exchanges in r²SCAN+rVV10 released this share of a whole cycle's measured heat, which includes the film's condensation: 72% for Al₂O₃. RPBE has no dispersion term, so can put a state that dispersion binds, as it does a large adsorbed molecule, far too high. The methods' agreement is therefore also counted without it."], "members": [{"member": "Mo", "note": "Its own record lists a doubt.", "r²SCAN+rVV10": 0.41, "HSE06-D3(BJ)": 0.49, "rev-vdW-DF2": 0.36, "RPBE": 0.51, "ωB97M-V": 0.54}, {"member": "W", "note": "Its own record lists a doubt.", "r²SCAN+rVV10": 0.35, "HSE06-D3(BJ)": 0.43, "rev-vdW-DF2": 0.31, "RPBE": 0.46, "ωB97M-V": 0.45}], "agreement": {"margin": 0.03, "all methods but RPBE": {"on_each_member's_sign": {"agree": 2, "disagree": 0}, "on_each_pair's_order": {"agree": 1, "disagree": 0}}, "all methods": {"on_each_member's_sign": {"agree": 2, "disagree": 0}, "on_each_pair's_order": {"agree": 1, "disagree": 0}}, "HSE06-D3(BJ) against r²SCAN+rVV10": {"on_each_member's_sign": {"agree": 2, "disagree": 0}, "on_each_pair's_order": {"agree": 1, "disagree": 0}, "mean_difference": 0.08, "mean_absolute_difference_as_percent_of_the_mean_size": 21.1, "mean_absolute_difference_in_changes_between_members_as_percent_of_their_mean_size": 0.0}, "rev-vdW-DF2 against r²SCAN+rVV10": {"on_each_member's_sign": {"agree": 2, "disagree": 0}, "on_each_pair's_order": {"agree": 1, "disagree": 0}, "mean_difference": -0.045, "mean_absolute_difference_as_percent_of_the_mean_size": 11.8, "mean_absolute_difference_in_changes_between_members_as_percent_of_their_mean_size": 16.7}, "ωB97M-V against r²SCAN+rVV10": {"on_each_member's_sign": {"agree": 2, "disagree": 0}, "on_each_pair's_order": {"agree": 1, "disagree": 0}, "mean_difference": 0.115, "mean_absolute_difference_as_percent_of_the_mean_size": 30.3, "mean_absolute_difference_in_changes_between_members_as_percent_of_their_mean_size": 50.0}, "RPBE against r²SCAN+rVV10": {"on_each_member's_sign": {"agree": 2, "disagree": 0}, "on_each_pair's_order": {"agree": 1, "disagree": 0}, "mean_difference": 0.105, "mean_absolute_difference_as_percent_of_the_mean_size": 27.6, "mean_absolute_difference_in_changes_between_members_as_percent_of_their_mean_size": 16.7}}}]}